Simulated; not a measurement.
{"formula": "MoNiB2", "space_group": "P2_1/m", "property": "plasma frequency and Fermi velocity", "method": {"name": "r²SCAN", "program": "The DFT code and BoltzTraP2 26.3.1", "known_error": "In our tests on 28 metals, its plasma frequencies missed the measured ones by 13% in the median and were mostly too high, most of all in the magnets Fe and FeSn, at 1.7 and 2.6 times the measured."}, "notes": ["BoltzTraP2 interpolated the bands from 768 irreducible k-points. The sums over the Fermi surface are at 300 K, without spin–orbit coupling. The plasma frequency is Drude's, unscreened. All electrons are taken to have one mean free path λ, which isn't calculated. Correlations that make electrons heavier are left out."], "values": {"plasma_frequency_eV": 4.15, "rms_fermi_velocity_1e5_m_per_s": 4.95, "resistivity_times_mean_free_path_1e-16_ohm_m2": 14.9, "lowest_plasma_frequency_eV": 3.37, "highest_plasma_frequency_eV": 5.22, "resistivity_times_mean_free_path_along_best_axis_1e-16_ohm_m2": 10.7, "resistivity_times_mean_free_path_along_worst_axis_1e-16_ohm_m2": 18.9}, "structure": {"cell": {"a": 3.688, "b": 3.034, "c": 6.608, "beta": 97.06}, "sites": [["Mo", "2e", 0.0402, 0.25, 0.1819], ["Ni", "2e", 0.4145, 0.25, 0.6354], ["B", "2e", 0.4889, 0.25, 0.9365], ["B", "2e", 0.8894, 0.25, 0.5264]], "relaxed_in": "r²SCAN", "starting_structure": "a calculated one from the Alexandria database"}, "ground_state": {"method": "r²SCAN", "program": "dft", "energy_above_hull_meV_per_atom": 52, "magnetic_order": "none"}, "notes_on_the_results": {"notes": ["The plasma frequency is 5.22 eV along b, 3.63 at 5° from the normal to the ab plane and 3.37 at 5° from a, with a root mean square of 4.15. On their own k-mesh, these sums have 0.25 states per eV and atom at the Fermi level.", "The resistivity times λ is 10.7 × 10⁻¹⁶ Ω m² along b, 18.1 at 17° from the normal to the ab plane and 18.9 at 17° from a, with a harmonic mean of 14.9.", "The remaining notes are on the crystal's structure and ground state.", "Another structure of this formula, one from Alexandria in space group Pnma, lies 31 meV per atom below the crystal."]}, "run_times": {"this_property": ["r²SCAN single point with band energies, 3 runs (8 atoms, 616 k-points): from 4 s (bands at 297 k-points) to 16 s (bands at 768 k-points) on 16 vCPUs, summing to 24 s.", "BoltzTraP2, band interpolation and Boltzmann transport, 2 runs (8 atoms, 4 bands): 8 s (297 irreducible k-points) and 10 s (768 irreducible k-points) on 4 vCPUs (AMD EPYC).", "Together these used 7.6 vCPU-minutes."]}}